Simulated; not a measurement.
{"formula": "KBaPdF6", "space_group": "Cm", "property": "relaxed structure and formation energy", "method": {"name": "r²SCAN", "program": "dft", "known_error": "On oxides and halides in our tests, it missed measured formation enthalpies by 0.07 eV per atom and volumes by 1% on average. Its competing phases and elements may have used any of our builds. Put on one zero, their energies agreed within 0.13 meV per atom in nine of ten, but about one magnetic run in fifty ended in another state."}, "notes": ["The hull is built from a list of measured and predicted phases of these elements, in the same method. Most of those were relaxed by a learned potential and then loosely by DFT, which in a few left the potential's cell as it was.", "In our tests the cohesive energies of 22 transition metals missed by 0.4 eV per atom on average, and a compound carries its elements' errors in proportion.", "A label such as F1 counts that element's sites, in the structure's order.", "The formation energy is relative to bcc K, bcc Ba, fcc Pd (ferromagnetic in r²SCAN, unlike the real metal; the moments lower that metal by about 10 meV per Pd atom) and F₂ molecules.", "Our list of phases has no other structure of this formula, so none was compared.", "Its gap is called direct or indirect in the zone of the magnetic cell, which is twice as large as the crystal's primitive cell and folds its bands.", "r²SCAN can choose the wrong magnetic order, or give one to a crystal that really has none."], "caution": "Some of these results are doubtful; see the notes after them.", "values": {"formation_energy_eV_per_atom": -2.797, "energy_above_hull_meV_per_atom": 10, "cohesive_energy_eV_per_atom": 4.16, "band_gap_eV": 1.16, "gap_is_direct": false, "least_direct_gap_eV": 1.17, "density_g_per_cm3": 4.96, "volume_Å3_per_atom": 14.77, "magnetic_order": "antiferromagnetic", "kind_of_order_is_decided_in_this_method": true, "net_moment_μB_per_formula_unit": 0.0, "dimensions_of_bonding": 3, "is_polar": true, "nearest_neighbours_Å": {"Pd–F": 1.96, "Ba–F": 2.68, "K–F": 2.76}, "neighbours": {"K": "12 F at 2.76 to 3.00 Å [KF₁₂ anticuboctahedron]", "Ba": "12 F at 2.68 to 2.97 Å [BaF₁₂ anticuboctahedron]", "Pd": "6 F (4 at 1.96, 1 at 2.17 and 1 at 2.19 Å)", "F1, F2 and F4": "1 Pd at 1.96 to 2.19 Å, 2 Ba at 2.68 to 2.85 Å and 2 K at 2.76 to 3.00 Å", "F3": "1 Pd at 1.96 Å, 2 K at 2.82 Å and 2 Ba at 2.96 and 2.97 Å"}, "shortest_distances_of_other_pairs_Å": {"K–Pd": 3.53, "Ba–Pd": 3.58, "K–Ba": 3.89}, "lowest_mixture_of_other_formulas": [{"formula": "Ba2PdF6", "space_group": "Cmce", "share_of_atoms": 0.5, "formation_energy_eV_per_atom": -3.277, "structure_is_from": "the Materials Project"}, {"formula": "K2PdF6", "space_group": "P-3m1", "share_of_atoms": 0.5, "formation_energy_eV_per_atom": -2.335, "structure_is_from": "the Materials Project"}], "energy_above_that_mixture_meV_per_atom": 10}, "structure": {"cell": {"a": 10.39, "b": 5.657, "c": 4.522, "beta": 90.24}, "sites": [["K", "2a", 0, 0, 0], ["Ba", "2a", 0.3383, 0, 0.4574], ["Pd", "2a", 0.6671, 0, 0.7391], ["F", "2a", 0.4805, 0, 0.9643], ["F", "2a", 0.8473, 0, 0.4971], ["F", "4b", 0.0882, 0.2503, 0.5003], ["F", "4b", 0.2479, 0.2441, 0.967]], "relaxed_in": "r²SCAN", "before_relaxation": {"source": "a calculated one from the Alexandria database", "space_group": "P1", "cell": {"a": 4.594, "b": 5.797, "c": 6.045, "alpha": 118.23, "beta": 90.01, "gamma": 90.08}, "sites": [["K", "1a", 0, 0, 0], ["Ba", "1a", 0.5399, 0.6569, 0.3199], ["Pd", "1a", 0.2571, 0.3294, 0.6633], ["F", "1a", 0.0316, 0.4686, 0.4692], ["F", "1a", 0.0354, 0.5452, 0.0377], ["F", "1a", 0.0377, 0.9916, 0.5336], ["F", "1a", 0.4894, 0.658, 0.7882], ["F", "1a", 0.4961, 0.1956, 0.853], ["F", "1a", 0.4994, 0.1214, 0.3058]]}}, "notes_on_the_results": {"notes": ["DFT reaches this structure both by itself and after a learned potential has taken the relaxation's first steps. No distortion of lower symmetry was looked for, except any that an order of spins or orbitals brings, so the crystal may be unstable against one.", "The crystal's relaxation began in space group P1 with 9 atoms in the primitive cell, and ended within 0.03 Å of the higher symmetry of space group Cm.", "Through its 12 F, Ba shares faces with 2 Ba and 3 Pd, and corners with 6 Ba and 3 Pd. Through its 6 F, Pd shares faces with 3 Ba, and corners with 3 Ba. That count leaves out K.", "Without a U, the gap in r²SCAN of a compound with moments on an open d shell can be several times too narrow."]}, "run_times": {"relaxation_and_ground_state": ["The learned potential PET-MAD, first guess at the structure, which DFT may not use (9 atoms): 13 s on 4 vCPUs (AMD EPYC).", "r²SCAN single point, 8 runs (9 atoms): from 12 s (72 k-points, light settings) to 26 s (96 k-points, spin-polarised, light settings) on 4 vCPUs (Intel Xeon), summing to 2.5 min.", "r²SCAN single point, 5 runs (18 atoms, spin-polarised, light settings): from 6 s (36 k-points) to 17 s (48 k-points) on 16 vCPUs, summing to 60 s.", "r²SCAN relaxation, 5 runs (spin-polarised): from 17 s (9 atoms, 60 k-points, 7 steps) to 64 s (18 atoms, 144 k-points, 2 steps) on 16 vCPUs (Intel Xeon), summing to 3.4 min.", "r²SCAN single point with band energies, 2 runs (18 atoms, 144 k-points, spin-polarised): 57 s (bands at 47 k-points) and 90 s (bands at 154 k-points) on 16 vCPUs (Intel Xeon).", "Together these used 2.0 vCPU-hours."]}}